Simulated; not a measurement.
{"formula": "K2VBr2F4", "space_group": "Fmmm", "property": "phonon spectrum", "method": {"name": "harmonic phonons by finite displacements in r²SCAN+U", "program": "The DFT code for the forces and phonopy 4.13 for the interpolation, with our own scripts for the force constants and sums", "known_error": "In our tests of r²SCAN on magnetic insulators, mostly with a U, the highest optical frequency at Γ, without any longitudinal shift, was typically 1% from the measured one and at worst 35% (17 crystals), and the entropy, which lacks the spins' part, up to 22% too low (4)."}, "notes": ["The force constants are from frozen waves at 5 distinct wavevectors, on a superlattice that is at least 12 Å across.", "The LO–TO splitting is from Born charges and ε∞ found by perturbation theory with PBEsol+U, on the crystal as relaxed in PBEsol+U, with a U of 2.4 eV on V, so the longitudinal modes and the highest frequency are less sure than the rest.", "The optical frequencies at Γ are without the shift of the longitudinal modes.", "The sums over the modes are given whether or not the crystal survives to each temperature, and leave out anharmonicity, thermal expansion and the spins' part.", "An instability between the calculated wavevectors could be missed, as could a weak one to a uniform strain.", "The Debye temperature is that of a Debye spectrum with the same mean frequency, and can lie far from the usual one, which rests on the sound waves.", "The dispersion's lines are in the reciprocal axes of the conventional cell, and run from Γ up to the wave that doubles the primitive cell. A point with * is interpolated, which is least sure for the lowest branches, and can make a real mode imaginary. At ζ = 0 the longitudinal modes have their shift for that direction.", "Wavevectors q are in the reciprocal axes of the conventional cell.", "The remaining notes are on the crystal's structure and ground state.", "In our tests on five chlorides and bromides, the gap in r²SCAN with a U was up to 1.5 eV too narrow. We have tested no fluoride, whose gap may be several eV too narrow.", "r²SCAN+U can choose the wrong magnetic order, or give one to a crystal that really has none.", "A U can give moments to a compound with one d electron that really has none, as it does the metal SrVO₃, and VO₂, whose ions really pair."], "caution": "The crystal's structure or ground state is in some doubt; see the notes after the results.", "structure": {"cell": {"a": 8.78, "b": 9.564, "c": 9.583}, "sites": [["K", "8f", 0.25, 0.25, 0.25], ["V", "4a", 0, 0, 0], ["Br", "8g", 0.2887, 0, 0], ["F", "16m", 0, 0.1328, 0.1372]], "relaxed_in": "r²SCAN+U (U = 1 eV on V)", "starting_structure": "a calculated one, made by putting other elements into a structure from the Materials Project or the Crystallography Open Database and relaxing it with the learned potential PET-OMat"}, "values": {"has_imaginary_modes": false, "highest_frequency_cm-1": 655, "optical_frequencies_at_gamma_cm-1": [43, 62, 62, 103, 106, 109, 110, 119, 119, 120, 122, 160, 207, 216, 222, 224, 229, 264, 289, 299, 331, 579, 579, 603], "highest_longitudinal_frequency_at_gamma_cm-1": 655, "frequencies_at_zone_boundary_cm-1": {"q = (1/2, 1/2, 1/2)": [24, 46, 51, 59, 62, 69, 99, 105, 106, 107, 118, 118, 126, 127, 156, 205, 221, 223, 229, 230, 264, 289, 326, 329, 576, 588, 638], "q = (1, 0, 0)": [39, 41, 44, 57, 58, 64, 90, 101, 102, 103, 103, 120, 122, 145, 171, 209, 212, 222, 224, 230, 264, 287, 337, 393, 578, 585, 603], "q = (0, 0, 1)": [47, 50, 51, 56, 65, 70, 97, 102, 103, 105, 112, 113, 132, 143, 162, 201, 215, 227, 230, 235, 263, 264, 291, 309, 578, 608, 650], "q = (0, 1, 0)": [47, 50, 51, 55, 65, 71, 95, 98, 102, 108, 111, 113, 142, 143, 162, 201, 215, 227, 229, 229, 263, 267, 292, 307, 577, 628, 629]}, "dispersion_cm-1": {"(ζ, 0, 0)": {"ζ = 0": [0, 0, 0, 43, 62, 62, 103, 106, 109, 110, 119, 119, 120, 132, 160, 207, 219, 222, 224, 229, 264, 289, 331, 366, 579, 579, 603], "ζ = 1/2*": [21, 21, 44, 57, 61, 62, 101, 102, 106, 108, 108, 120, 122, 137, 163, 208, 220, 222, 224, 230, 264, 288, 355, 364, 579, 583, 604], "ζ = 1": [39, 41, 44, 57, 58, 64, 90, 101, 102, 103, 103, 120, 122, 145, 171, 209, 212, 222, 224, 230, 264, 287, 337, 393, 578, 585, 603]}, "(0, ζ, 0)": {"ζ = 0": [0, 0, 0, 43, 62, 62, 103, 106, 109, 110, 119, 120, 122, 159, 160, 207, 216, 222, 224, 231, 264, 289, 299, 331, 579, 603, 632], "ζ = 1/2*": [27, 35, 48, 50, 63, 64, 94, 104, 105, 108, 110, 120, 134, 150, 162, 204, 215, 227, 227, 229, 265, 290, 300, 303, 578, 616, 631], "ζ = 1": [47, 50, 51, 55, 65, 71, 95, 98, 102, 108, 111, 113, 142, 143, 162, 201, 215, 227, 229, 229, 263, 267, 292, 307, 577, 628, 629]}, "(0, 0, ζ)": {"ζ = 0": [0, 0, 0, 43, 62, 62, 103, 106, 109, 110, 119, 120, 122, 156, 160, 207, 216, 222, 224, 229, 264, 289, 299, 331, 579, 579, 655], "ζ = 1/2*": [25, 33, 46, 48, 63, 63, 96, 103, 103, 105, 112, 121, 128, 149, 161, 204, 215, 225, 228, 231, 264, 290, 299, 304, 578, 595, 654], "ζ = 1": [47, 50, 51, 56, 65, 70, 97, 102, 103, 105, 112, 113, 132, 143, 162, 201, 215, 227, 230, 235, 263, 264, 291, 309, 578, 608, 650]}}, "density_of_states": {"bin_width_cm-1": 40, "percent_of_modes": [4, 18, 21, 11, 1, 19, 4, 6, 4, 0, 0, 0, 0, 0, 6, 4, 1]}, "mean_frequency_cm-1": 203, "mean_frequency_by_element_cm-1": {"K": 116, "V": 319, "Br": 97, "F": 271}, "debye_temperature_of_the_mean_frequency_K": 390, "widest_gap_cm-1": 181, "branch_groups": [{"branches": 6, "range_cm-1": [0, 71], "kinetic_energy_percent": {"Br": 55, "F": 29}}, {"branches": 9, "range_cm-1": [90, 171], "kinetic_energy_percent": {"K": 58, "Br": 25, "F": 14}}, {"branches": 5, "range_cm-1": [201, 236], "kinetic_energy_percent": {"F": 76}}, {"branches": 4, "range_cm-1": [261, 393], "kinetic_energy_percent": {"F": 77, "V": 21}}, {"branches": 3, "range_cm-1": [574, 655], "kinetic_energy_percent": {"F": 71, "V": 29}}], "zero_point_energy_meV_per_atom": 37.8, "vibrational_free_energy_meV_per_atom": {"50 K": 37, "100 K": 32, "200 K": 11, "298 K": -20, "600 K": -157, "1000 K": -396}, "vibrational_entropy_J_per_K_mol_atoms": {"50 K": 5.5, "100 K": 13.7, "200 K": 26.0, "298 K": 34.5, "600 K": 50.9, "1000 K": 63.4}, "isochoric_heat_capacity_J_per_K_mol_atoms": {"50 K": 8.5, "100 K": 15.0, "200 K": 20.3, "298 K": 22.3, "600 K": 24.2, "1000 K": 24.7}, "isochoric_specific_heat_at_298_K_J_per_g_K": 0.551, "mean_on_site_force_constant_N_per_m": {"K": 34, "V": 436, "Br": 60, "F": 116}, "rms_displacement_along_one_axis_at_298_K_Å": {"K": 0.164, "V": 0.142, "Br": 0.165, "F": 0.198}, "rms_displacement_along_one_axis_at_0_K_Å": {"K": 0.066, "V": 0.048, "Br": 0.055, "F": 0.078}, "rms_displacement_by_axis_at_298_K_Å": {"K": {"a": 0.149, "b": 0.17, "c": 0.172}, "V": {"a": 0.124, "b": 0.15, "c": 0.149}, "Br": {"a": 0.122, "b": 0.183, "c": 0.183}, "F": {"a": 0.152, "b": 0.218, "c": 0.216}}}, "ground_state": {"method": "r²SCAN+U", "program": "dft", "energy_above_hull_meV_per_atom": 8, "magnetic_order": "ferromagnetic", "kind_of_order_is_decided_in_this_method": false}, "notes_on_the_results": {"notes": ["The zone's boundary is listed only where a wave doubles the cell. The softest mode there has 46% of its kinetic energy on Br, 20% on F, 19% on K and 15% on V.", "The forces are those of its calculated ferromagnetic order at 0 K.", "The remaining notes are on the crystal's structure and ground state.", "The crystal's structure is within 0.1 Å of space group I4/mmm.", "The magnetic order is undecided, since the lowest states are too close to rank with confidence.", "The gap depends on the order: in r²SCAN+U and on the same k-points, another state, with opposed spins and no net moment, has a gap that is 0.08 eV wider."]}, "run_times": {"this_property": ["r²SCAN+U single point (9 atoms, 128 k-points, spin-polarised): 16 s on 4 vCPUs (AMD EPYC).", "r²SCAN+U single point, 41 runs (spin-polarised): from 11 s (9 atoms, 128 k-points) to 62 s (18 atoms, 64 k-points) on 16 vCPUs, summing to 21 min.", "PBEsol+U single point, 4 runs (9 atoms, spin-polarised): from 6 s to 7 s (both of those: 3×3×3 k-mesh, light settings) on 4 vCPUs (AMD EPYC), summing to 27 s.", "PBEsol+U search for the lowest filling of the orbitals, 2 runs (9 atoms, 16 k-points, spin-polarised, light settings): 8 to 15 s each on 4 vCPUs.", "PBEsol+U relaxation (9 atoms, 4×4×4 k-mesh, spin-polarised, 8 steps): 17 s on 4 vCPUs (AMD EPYC).", "PBEsol+U relaxation (9 atoms, 6×6×6 k-mesh, spin-polarised, 2 steps): 12 s on 16 vCPUs (AMD EPYC).", "PBEsol+U single point with band energies (9 atoms, 6×6×6 k-mesh, bands at 66 k-points, spin-polarised): 13 s on 16 vCPUs (AMD EPYC).", "PBEsol+U single point with band energies (9 atoms, 6×6×6 k-mesh, bands at 8 k-points, spin-polarised): 29 s on 4 vCPUs (AMD EPYC).", "PBEsol+U DFPT permittivity and Born charges with their ground state (9 atoms, 5×5×5 k-mesh, further k-points of its own for the field's response, spin-polarised): 34 s on 16 vCPUs (AMD EPYC).", "phonopy, phonon spectrum and thermal properties from given force constants (9 atoms): 2 s on 4 vCPUs (AMD EPYC).", "phonopy, phonon density of states from given force constants (9 atoms): 2 s on 4 vCPUs (AMD EPYC).", "phonopy, phonon dispersion from given force constants (9 atoms): 1 s on 4 vCPUs (AMD EPYC).", "Together these used 6.0 vCPU-hours."]}}